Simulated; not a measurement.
{"formula": "V13Mn3", "space_group": "Amm2", "property": "relaxed structure and formation energy", "method": {"name": "r²SCAN", "program": "dft", "known_error": "On magnetic metals in our tests, it missed measured formation enthalpies by 0.08 eV per atom and volumes by 2% on average. Its competing phases and elements may have used any of our builds. Put on one zero, their energies agreed within 0.13 meV per atom in nine of ten, but about one magnetic run in fifty ended in another state."}, "notes": ["A learned potential took the relaxation's first steps, and DFT finished it. No distortion of lower symmetry was looked for, except any that an order of spins or orbitals brings, so the crystal may be unstable against one.", "The hull is built from a list of measured and predicted phases of these elements, in the same method. Most of those were relaxed by a learned potential and then loosely by DFT, which in a few left the potential's cell as it was.", "In our tests the cohesive energies of 22 transition metals missed by 0.4 eV per atom on average, and a compound carries its elements' errors in proportion.", "The states at the Fermi level are averaged over about 0.1 eV.", "A label such as V1 counts that element's sites, in the structure's order.", "The formation energy is relative to bcc V and antiferromagnetic δ-Mn (lower in r²SCAN than its usual form).", "Our list of phases has no other structure of this formula, so none was compared.", "r²SCAN can give a metal moments that are too large, or that the real one lacks, and can choose the wrong order."], "structure": {"cell": {"a": 5.888, "b": 8.376, "c": 8.395}, "sites": [["V", "2a", 0, 0, -0.0023], ["V", "2a", 0, 0, 0.494], ["V", "2b", 0.5, 0, 0], ["V", "4c", 0.2507, 0, 0.7459], ["V", "4d", 0, 0.2476, 0.2457], ["V", "4e", 0.5, 0.2456, 0.2479], ["V", "8f", 0.251, 0.2483, 0.4967], ["Mn", "2b", 0.5, 0, 0.4965], ["Mn", "4c", 0.2489, 0, 0.2473]], "relaxed_in": "r²SCAN", "before_relaxation": {"source": "a calculated one from the Alexandria database", "space_group": "Amm2", "cell": {"a": 5.876, "b": 8.298, "c": 8.399}, "sites": [["V", "2a", 0, 0, 0], ["V", "2a", 0, 0, 0.4911], ["V", "2b", 0.5, 0, 0.0016], ["V", "4c", 0.2527, 0, 0.7464], ["V", "4d", 0, 0.2439, 0.2462], ["V", "4e", 0.5, 0.2417, 0.2485], ["V", "8f", 0.2531, 0.2456, 0.4978], ["Mn", "2b", 0.5, 0, 0.4993], ["Mn", "4c", 0.2505, 0, 0.2474]]}}, "values": {"formation_energy_eV_per_atom": -0.054, "energy_above_hull_meV_per_atom": 30, "cohesive_energy_eV_per_atom": 4.45, "band_gap_eV": 0.0, "states_at_fermi_level_per_eV_per_atom": 0.93, "unenhanced_sommerfeld_coefficient_mJ_per_K2_per_mol_of_atoms": 2.19, "density_g_per_cm3": 6.63, "volume_Å3_per_atom": 12.94, "magnetic_order": "antiferromagnetic", "kind_of_order_is_decided_in_this_method": true, "net_moment_μB_per_formula_unit": 0.0, "dimensions_of_bonding": 3, "is_polar": true, "nearest_neighbours_Å": {"V–Mn": 2.53}, "neighbours": {"V1, V3 and V5": "2 Mn at 2.54 to 2.56 Å and 12 V (6 at 2.56 to 2.59 and 6 at 2.93 to 3.00 Å)", "V2 and V6": "4 Mn (2 at 2.53 to 2.54 and 2 at 2.93 to 3.00 Å) and 10 V (6 at 2.55 to 2.59 and 4 at 2.93 to 3.00 Å)", "V4": "1 Mn at 2.56 Å and 13 V (7 at 2.58 to 2.59 and 6 at 2.94 to 2.98 Å)", "V7": "3 Mn (1 at 2.54, 1 at 2.95 and 1 at 2.98 Å) and 11 V (7 at 2.55 to 2.57 and 4 at 2.93 to 2.98 Å)", "Mn1": "12 V (6 at 2.54 to 2.56 and 6 at 2.93 to 3.00 Å) and 2 Mn at 2.56 Å", "Mn2": "11 V (7 at 2.53 to 2.56 and 4 at 2.95 to 2.98 Å) and 3 Mn (1 at 2.56, 1 at 2.93 and 1 at 2.96 Å)"}, "lowest_mixture_of_other_formulas": [{"formula": "V", "share_of_atoms": 0.625}, {"formula": "VMn", "space_group": "Pm-3m", "share_of_atoms": 0.375, "formation_energy_eV_per_atom": -0.224, "structure_is_from": "the Materials Project"}], "energy_above_that_mixture_meV_per_atom": 30}, "notes_on_the_results": {"notes": ["The relaxed crystal is itself among the listed phases, one from Alexandria."]}, "run_times": {"relaxation_and_ground_state": ["The learned potential PET-OMat, first guess at the structure, which DFT may not use (16 atoms): 10 s on 4 vCPUs (AMD EPYC).", "r²SCAN single point (16 atoms, 48 k-points, spin-polarised): 8.0 min on 4 vCPUs (Intel Xeon).", "r²SCAN single point (16 atoms, 200 k-points, spin-polarised, light settings): 4.2 min on 16 vCPUs (Intel Xeon).", "r²SCAN relaxation, 7 runs: from 23 s (16 atoms, 200 k-points, 7 steps) to 2.4 min (32 atoms, 210 k-points, spin-polarised, 5 steps) on 16 vCPUs (AMD EPYC), summing to 7.7 min.", "r²SCAN single point (16 atoms, 240 k-points, light settings): 22 s on 4 vCPUs (Intel Xeon).", "r²SCAN single point, 72 runs: from 16 s (16 atoms, 240 k-points, spin-polarised, light settings) to 3.3 min (16 atoms, 200 k-points, spin-polarised, light settings) on 16 vCPUs, summing to 51 min.", "r²SCAN single point with band energies (32 atoms, 210 k-points, bands at 120 k-points, spin-polarised): 7.2 min on 16 vCPUs (Intel Xeon).", "Together these used 19 vCPU-hours."]}}